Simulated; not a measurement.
{"formula": "MgGa2P2", "space_group": "P6_3/mmc", "property": "relaxed structure and formation energy", "method": {"name": "r²SCAN", "program": "dft", "known_error": "On compounds other than oxides and halides in our tests, it missed measured formation enthalpies by 0.06 eV per atom and volumes by 1.6% on average. Its competing phases and elements may have used any of our builds. Put on one zero, their energies agreed within 0.13 meV per atom in nine of ten, but about one magnetic run in fifty ended in another state."}, "notes": ["A learned potential took the relaxation's first steps, and DFT finished it. No distortion of lower symmetry was looked for, except any that an order of spins or orbitals brings, so the crystal may be unstable against one.", "The hull is built from a list of measured and predicted phases of these elements, in the same method. Most of those were relaxed by a learned potential and then loosely by DFT, which in a few left the potential's cell as it was.", "The states at the Fermi level are averaged over about 0.1 eV.", "Our list of phases has no other structure of this formula, so none was compared."], "values": {"formation_energy_eV_per_atom": -0.482, "energy_above_hull_meV_per_atom": 73, "cohesive_energy_eV_per_atom": 3.31, "band_gap_eV": 0.0, "states_at_fermi_level_per_eV_per_atom": 0.05, "unenhanced_sommerfeld_coefficient_mJ_per_K2_per_mol_of_atoms": 0.12, "density_g_per_cm3": 3.9, "volume_Å3_per_atom": 19.22, "magnetic_order": "none", "dimensions_of_bonding": 3, "is_polar": false, "nearest_neighbours_Å": {"Ga–P": 2.4, "Mg–P": 2.74}, "neighbours": {"Mg": "6 P at 2.74 Å [MgP₆ octahedron, angles 86 to 94°]", "Ga": "3 P at 2.40 Å and 1 Ga at 2.45 Å [GaP₃, with angles of 102°]", "P": "3 Ga at 2.40 Å and 3 Mg at 2.74 Å"}, "shortest_distances_of_other_pairs_Å": {"Mg–Ga": 3.5, "Mg–Mg": 3.74}, "lowest_mixture_of_other_formulas": [{"formula": "GaP", "space_group": "F-43m", "share_of_atoms": 0.533, "formation_energy_eV_per_atom": -0.526, "structure_is_from": "the Materials Project"}, {"formula": "Mg3P2", "space_group": "Ia-3", "share_of_atoms": 0.333, "formation_energy_eV_per_atom": -0.824, "structure_is_from": "the Materials Project"}, {"formula": "Ga", "share_of_atoms": 0.133}], "energy_above_that_mixture_meV_per_atom": 73}, "structure": {"cell": {"a": 3.736, "c": 15.901}, "sites": [["Mg", "2a", 0, 0, 0], ["Ga", "4f", "1/3", "2/3", 0.173], ["P", "4f", "1/3", "2/3", 0.6063]], "relaxed_in": "r²SCAN", "before_relaxation": {"source": "a guess, made by putting other elements into another crystal's structure, and relaxing or resizing it with learned potentials", "space_group": "P6_3/mmc", "cell": {"a": 3.737, "c": 15.914}, "sites": [["Mg", "2a", 0, 0, 0], ["Ga", "4f", "1/3", "2/3", 0.1729], ["P", "4f", "1/3", "2/3", 0.6062]]}}, "notes_on_the_results": {"notes": ["Through its 6 P, Mg shares edges with 6 Mg and 6 Ga, and corners with 6 Ga. Through its 3 P, Ga shares edges with 3 Mg, and corners with 3 Mg and 6 Ga (Ga–P–Ga 102°).", "The formation energy is relative to hcp Mg, α-Ga and black P (measured enthalpies usually start from red P or else from white P, which lies higher).", "The relaxed crystal is itself among the listed phases, one built by analogy with a form of CaGa₂P₂.", "No moments survive from a start with parallel spins.", "It has no gap, as the valence and conduction bands overlap, by at least 0.55 eV."]}, "run_times": {"relaxation_and_ground_state": ["The learned potential PET-MAD, first guess at the structure, which DFT may not use (10 atoms): 11 s on 4 vCPUs (AMD EPYC).", "r²SCAN single point, 4 runs (10 atoms): from 9 s (72 k-points, spin-polarised) to 15 s (676 k-points) on 4 vCPUs (AMD EPYC), summing to 45 s.", "r²SCAN relaxation (10 atoms, 300 k-points, 4 steps): 7 s on 16 vCPUs (AMD EPYC).", "r²SCAN single point with band energies, 2 runs (10 atoms, 363 k-points): 8 s (bands at 124 k-points) and 8 s (bands at 320 k-points) on 16 vCPUs (AMD EPYC).", "r²SCAN single point with band energies, 2 runs (10 atoms, 363 k-points): 8 s (bands at 18 k-points) and 8 s (bands at 10 k-points) on 4 vCPUs (AMD EPYC).", "Together these used 11 vCPU-minutes."]}}